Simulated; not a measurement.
{"formula": "BaBAsO5", "space_group": "P3_121", "property": "vacancy", "of": {"defect": "O vacancy", "site": ["O", "6c", 0.1508, 0.5845, 0.3151], "charge": 0}, "method": {"name": "r²SCAN supercell, relaxed in a fixed cell", "program": "dft", "known_error": "In 25 pure metals the vacancy's energy was 0.3 eV from the measured one on average and up to 1.1 eV off, and O's in twelve oxides 0.8 eV and up to 1.9; no alloy or metallic compound was checked, and of magnetic compounds only two oxides, whose O vacancies were 0.3 and 0.9 eV too high."}, "notes": ["It is in a supercell of 72 atoms that repeats every 10.2 Å.", "In the compound the chemical potential of O is at most its element's, and wherever it is lower, the vacancy costs less by as much.", "Only the neutral defect was calculated, though in a crystal with a gap a charged one may cost less.", "An element's sites are numbered in the order in which the structure lists them.", "The remaining notes are on the crystal's structure and ground state.", "The gap in r²SCAN is typically 20 to 30% too narrow, by our tests."], "structure": {"cell": {"a": 7.32, "c": 7.122}, "sites": [["Ba", "3a", 0.3905, 0, "1/3"], ["B", "3a", 0.9037, 0, "1/3"], ["As", "3b", 0.3951, 0, "5/6"], ["O", "3b", 0.9715, 0, "5/6"], ["O", "6c", 0.1438, 0.3225, 0.023], ["O", "6c", 0.1508, 0.5845, 0.3151]], "relaxed_in": "r²SCAN", "starting_structure": "a measured one from the Crystallography Open Database"}, "values": {"formation_energy_with_its_atom_put_in_its_element_eV": 2.24, "the_same_with_no_atom_moved_eV": 2.85, "element_as": "O₂ molecules", "change_of_net_moment_muB": 0.0}, "ground_state": {"method": "r²SCAN", "program": "dft", "energy_above_hull_meV_per_atom": 0, "magnetic_order": "none"}, "notes_on_the_results": {"notes": ["Of the sites that DFT relaxed, the cheapest is O3.", "Relaxing moves the nearest atom, As, by 0.18 Å inwards.", "The crystal's gap in r²SCAN is 4.58 eV, and the vacancy leaves 2.0 electrons in it, about 0.4 eV above the valence band.", "A learned potential (PET-OMat) gave DFT its first guesses, and found no other low minimum by pushing the atoms around this vacancy. Also relaxed: another O3, at the same energy (its largest move is As's 0.22 Å and its highest filled level lies about 0.4 eV above the valence band); O2, 0.88 eV higher (its largest move is B's 0.53 Å and its highest filled level lies about 1.0 eV above the valence band); another O2, 0.91 eV higher (its largest move is B's 0.48 Å and its highest filled level lies about 1.1 eV above the valence band). A further site was relaxed only with that potential, which puts O1 higher, though it can misrank them.", "The remaining notes are on the crystal's structure and ground state.", "The crystal's relaxation began in space group P3_1 with 24 atoms in the primitive cell, and ended within 0.03 Å of the higher symmetry of space group P3_121."]}, "run_times": {"this_property": ["The learned potential PET-OMat, relaxations of a supercell with a vacancy (71 atoms, 5 defect positions): 3.6 min on 16 vCPUs (AMD EPYC).", "r²SCAN relaxation in a fixed cell, 7 runs (9 k-points): from 21 s (72 atoms, 6 steps) to 52 s (71 atoms, 11 steps) on 16 vCPUs, summing to 4.6 min.", "r²SCAN single point, 18 runs (71 atoms): from 13 s (9 k-points) to 51 s (9 k-points, spin-polarised) on 16 vCPUs, summing to 9.3 min.", "r²SCAN single point, 2 runs (24 atoms): 10 s (3×3×3 k-mesh) and 23 s (81 k-points) on 4 vCPUs (AMD EPYC).", "Together these used 4.7 vCPU-hours.", "Its runs, timed or not, include those on the perfect crystal, but not any shared ones behind its element's energy."]}}